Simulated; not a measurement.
{"kind": "the pinning of a ferroelectric domain wall by a point defect", "material": "Hf₀.₅Zr₀.₅O₂ (ordered, in planes that alternate along c)", "phase": "the polar orthorhombic phase (Pca2₁), with its long axis a, its polar and spacer layers of oxygen stacked along b, and its polar axis c. Its non-polar parent is taken as the cubic fluorite", "condition": "a bulk crystal strained across its polar axis, by −1% in both directions, with c relaxed, as in a film", "wall": "180° wall on (010), with the tetragonal pattern kept and the polar layers in register", "domains": "B is A under the operation (−a,b,−c) about a cation's site of the cubic fluorite. The tetragonal pattern is the oxygen columns' alternating shift along a.", "route": "As the wall moves, each oxygen stays within its own tetrahedron of cations.", "defect": "Si in place of Hf, neutral", "site": "at (0, 0, 0) of the non-polar parent's cell", "method": "Plane-wave PAW DFT at 0 K, with no applied field and no zero-point energy, in our DFT code, whose builds are named with the runs below. The main method is r²SCAN+rVV10, on whose forces the structures were relaxed. The periodic cell has 216 sites and two walls, and is 45 Å long. Its vectors are held at the clean cell's, midway through a step. The defect repeats every 7.3 Å along the wall, one to 53 Å², and every energy is for that area. One wall was put at 4 places, 5.0 Å apart. At each, the defect began on its own site, wherever the switching had carried that, and its diffusion wasn't searched. Deep in a domain the defect lies 13.8 Å or more from either wall. Each time DFT relaxed it, the learned potential PET-MAD then relaxed 11 shaken copies, and DFT tried the lowest other forms that it found, and those from the wall's other places, if any. PET-MAD also relaxed up to 8 starts each time with one nearby oxygen moved by about 1 Å. DFT tried up to three low forms from those, and any like forms from the other places, short of a hop, which lowered 2 of the 6 structures, by up to 0.18 eV. A wall's stated distance leaves out any slide or lean of under a fifth of a step. At its lowest place, the host's moves and any empty site count from a clean cell whose wall lies only about there, which can shift them by 0.1 Å or more. A climbing elastic band joins each place to the next. It began on the clean wall's path, and on another too where PET-MAD found a lower one from other orders of the moving rows. The values in r²SCAN, PBEsol, LDA and HSE06 are single points on the main method's structures, stretched to each one's own lattice, which tend to agree better than separate relaxations would. At this wall the LDA can favour the form halfway through a step, where it usually has no point. So its barriers, which count from a band's ends, can lie far under its highest climbs, as they did by 21 to 69% in three alloys that are rich in Zr. Our DFT code's energies are on a shifted 2×2×1 k-mesh, at a cutoff of 540 eV (510 in HSE06). Its search for lower electronic states was on for each of those points, which were closed shells, without spin.", "numerical_checks": "For 55 cases in AlN, GaN and ZnO, a cell of 1.5 or 2 times the area, with longer columns, changed 54 bindings by 0.012 eV on average (7% of their mean size, and 0.15 eV at most, though some under 0.04 eV rose by half or more), and one by 0.22 eV, or 46% (GaN's N vacancy with a charge of +3, which took another form in the wider cell). But the barrier through the defect, less the clean wall's, fell in 46 of the 47 that have one, on average by about 100% of its mean size, and in nine enough to change its sign. For three defects in PbTiO₃, at 2.25 times the area, those two changes were 27% and 87%. For six at HfO₂'s Pbca wall, at twice the area, they were 7% and 104%, and for a charged vacancy the second changed sign. At another of HfO₂'s (010) walls three bindings fell by 8 to 38%, most for a charged vacancy that had held the wall partway through a step. So barriers, and such bindings, hold only for the cell that is named. Other walls of fluorites, and the niobates, hadn't been compared so. In 16 cases VASP's bindings on the same structures differed by 4% on average. Three times as many shaken copies changed none of 15 defects in AlN, HfO₂ and PbTiO₃ by over 1 meV, but shakes can miss a lower form altogether. Only fluorites can have had such starts, and the method says if they did. ", "series": ["The 180° wall on (010), with the tetragonal pattern kept and the polar layers in register, moving so that each oxygen stays within its own tetrahedron of cations, in Hf₀.₅Zr₀.₅O₂ (ordered, in planes that alternate along c), a bulk crystal strained across its polar axis, by −1% in both directions, with c relaxed, as in a film, with a defect at (0, 0, 0) of the non-polar parent's cell, in a supercell of 216 sites, changing the defect", "The 180° wall on (010), with the tetragonal pattern kept and the polar layers in register, moving so that each oxygen stays within its own tetrahedron of cations, in Hf₀.₅Zr₀.₅O₂ (ordered, in planes that alternate along c), with Si in place of Hf, neutral, at (0, 0, 0) of the non-polar parent's cell, changing the biaxial strain"], "lab_check": "No measured wall energy, barrier or binding energy was found for HfO₂ or ZrO₂, so these values are unchecked. Of the first twelve 180° walls calculated in Hf₀.₅Zr₀.₅O₂, the main method's lowest is the one that is locally Pbca, which is the one that has been imaged (PMC8814215). That is a weak test, since earlier calculations agree. A preprint's line scans find more La at two of HfO₂'s walls than in the domains (arXiv:2603.15041), and our mark, set beforehand, was that La paired with a vacancy binds by over 0.05 eV at more than half of the walls. It does so at four of the six that were calculated, one of them by only 0.07 eV, and the other two give no binding, since the vacancy hops. That too is weak, as it tests only a sign, and our rule for telling a hop was settled after those runs.", "doubts": ["Some of these results are doubtful; see the notes after them."], "frame": "The wall lies in the xy plane, with the domain A above it and B below, and a step moves it upwards, so that B grows. From the non-polar parent, A's cations are shifted against its anions towards +x, and B's towards −x, and at a 90° wall both towards +z as well. A row is a line of atoms along x.", "meanings": "The binding energy is how far the lowest of the wall's places lies below the defect deep in the domain that it prefers. It's about zero or negative for a defect that repels the wall. The highest climb is the largest rise from any place to a later one as the wall passes, where steps beyond those calculated are taken to have the clean barrier.", "binding_energy_eV": {"r²SCAN+rVV10": 0.931, "r²SCAN": 0.925, "PBEsol": 0.811, "LDA": 0.907, "HSE06": 0.899}, "energy_deep_in_B_less_that_deep_in_A_eV": {"r²SCAN+rVV10": 0.0, "r²SCAN": 0.0, "PBEsol": 0.0, "LDA": 0.001, "HSE06": 0.0}, "clean_wall's_barrier_eV": {"r²SCAN+rVV10": 0.097, "r²SCAN": 0.116, "PBEsol": 0.08, "LDA": 0.025, "HSE06": 0.094}, "highest_climb_to_pass_the_defect_upwards_and_downwards_eV": {"r²SCAN+rVV10": [1.028, 1.029], "r²SCAN": [1.042, 1.042], "PBEsol": [0.891, 0.891], "LDA": [0.933, 0.932], "HSE06": [0.993, 0.993]}, "agreement": "The methods agree on the sign of the defect's binding energy to the wall, and span 13% of the largest value. The methods agree on the sign of the highest climb to pass the defect, in the harder direction, less the clean wall's barrier, and span 13% of the largest value.", "as_the_wall_passes": {"states": ["defect deep in A", "wall 8.8 Å below the defect", "top of band 1", "wall 1.5 Å below the defect", "top of band 2", "wall 1.3 Å above the defect", "top of band 3", "wall 3.0 Å above the defect", "defect deep in B"], "energies_eV": {"r²SCAN+rVV10": [0.0, -0.008, 0.064, -0.932, -0.417, -0.487, -0.441, -0.452, 0.0], "r²SCAN": [0.0, -0.006, 0.085, -0.926, -0.409, -0.472, -0.406, -0.413, 0.0], "PBEsol": [0.0, -0.007, 0.052, -0.811, -0.405, -0.513, -0.466, -0.479, 0.0], "LDA": [0.0, -0.01, -0.001, -0.907, -0.469, -0.559, -0.561, -0.585, 0.001], "HSE06": [0.0, -0.006, 0.071, -0.899, -0.392, -0.481, -0.431, -0.447, 0.0]}}, "in_r²SCAN+rVV10": {"clean_wall_energy_mJ_per_m2": 410, "single_domain": {"lattice_Å": {"a": 5.198, "b": 4.989, "c": 5.096}, "tensile_stress_GPa": {"a": -5.0, "b": -4.9, "c": 0.0}, "change_of_polarisation_as_the_wall_passes_by_Berry_phases_µC_per_cm2": 114.2}, "deep_in_A": {"Si in place of Hf": {"distances_to_the_nearest_counter_ions_Å": [1.68, 1.71, 1.78, 1.81, 1.88, 2.88, 2.89, 3.13], "Bader_charge": 3.28}, "furthest_move_of_a_host_atom": "O, by 0.38 Å"}, "deep_in_B": {"Si in place of Hf": {"distances_to_the_nearest_counter_ions_Å": [1.68, 1.71, 1.78, 1.81, 1.88, 2.88, 2.89, 3.13], "Bader_charge": 3.28}, "furthest_move_of_a_host_atom": "O, by 0.39 Å"}, "at_the_lowest_of_the_wall's_places": {"Si in place of Hf": {"distances_to_the_nearest_counter_ions_Å": [1.67, 1.69, 1.69, 1.69, 2.6, 2.67, 2.68, 2.69], "Bader_charge": 3.3}, "furthest_move_of_a_host_atom": "O, by 0.48 Å"}}, "from_the_last_filled_level_to_the_first_empty_one_on_the_k-mesh_deep_in_A_deep_in_B_and_at_the_lowest_place_eV": {"r²SCAN+rVV10": [4.39, 4.4, 4.53], "HSE06": [5.49, 5.5, 5.64], "with_the_walls_and_no_defect": {"r²SCAN+rVV10": 4.53, "HSE06": 5.64}}, "structure_in_r²SCAN+rVV10": {"about": "The atoms within 3.9 Å of the defect at the lowest of the wall's places, in Å from it.", "atoms": ["Si 0.000 0.000 0.000", "O 0.948 -0.870 -1.065", "O -1.062 0.915 -0.938", "O 1.023 0.928 0.969", "O -0.997 -0.942 0.995", "O 1.478 -1.642 1.376", "O 1.447 1.645 -1.519", "O -1.451 1.570 1.609", "O -1.524 -1.671 -1.449", "Zr 2.424 -0.058 2.432", "Hf -0.021 -2.478 2.435", "Zr -2.509 -0.081 2.441", "Zr 2.476 0.042 -2.479", "Zr -2.511 -0.002 -2.461", "Zr -2.480 2.515 0.124", "Zr 2.520 2.539 -0.072", "Hf -0.032 -2.616 -2.465", "O 0.711 -0.709 3.467", "Hf -0.019 2.673 -2.472", "Zr -2.576 -2.659 -0.072", "Zr 2.616 -2.684 0.124", "Hf -0.066 2.826 2.493"]}, "notes_on_the_results": {"doubts": ["At 2 of its places the flat wall was no minimum, and all or part of it moved with no barrier.", "At its lowest place the wall is partway through a step. Holding it there costs more for a larger area, so the binding depends on the defects' spacing."]}, "run_times": ["r²SCAN+rVV10 relaxation of the unit cell in our DFT code, with starts or steps proposed by the learned potential PET-MAD, and its Berry phases, 2 runs (12 atoms): 55 to 88 s each on 8 vCPUs (AMD EPYC).", "r²SCAN+rVV10 relaxations and elastic bands of a clean wall in our DFT code, with starts or steps proposed by the learned potential PET-MAD and a rough term for long-range fields (108 atoms): 1,889 s on 16 vCPUs (AMD EPYC).", "r²SCAN+rVV10 single points in our DFT code, with a search for lower electronic states, 3 runs (108 to 216 atoms): 861 to 3,323 s each on 16 vCPUs (Intel Xeon, Intel Xeon 6975P-C).", "r²SCAN+rVV10 relaxations and elastic bands of the clean wall in the defect's cell, in our DFT code, with starts or steps proposed by the learned potential PET-MAD (216 atoms): 2,765 s on 32 vCPUs (Intel Xeon).", "r²SCAN+rVV10 relaxations of the defect with the wall at one place, in our DFT code, with starts or steps proposed by the learned potential PET-MAD, 6 runs (216 atoms): 270 to 2,786 s each on 16 vCPUs (AMD EPYC, Intel Xeon).", "r²SCAN+rVV10 relaxations in our DFT code, where the defect's forms at the wall's places differed, from each other's, 6 runs (216 atoms): 460 to 3,304 s each on 16 vCPUs (AMD EPYC, Intel Xeon).", "a search by the learned potential PET-MAD for forms of the defect with one anion moved far, and r²SCAN+rVV10 relaxations in our DFT code of any low ones, 6 runs: 112 to 149 s each on 16 vCPUs (AMD EPYC, Intel Xeon).", "r²SCAN+rVV10 elastic bands of one step of the wall, in our DFT code, with starts or steps proposed by the learned potential PET-MAD, 3 runs (216 atoms): 2,548 to 3,465 s each on 16 vCPUs (AMD EPYC, Intel Xeon).", "r²SCAN relaxation of the unit cell in our DFT code, with starts or steps proposed by the learned potential PET-MAD, and its Berry phases, 2 runs (12 atoms): 61 to 98 s each on 8 vCPUs (AMD EPYC).", "r²SCAN single points in our DFT code, with a search for lower electronic states, 2 runs (216 atoms): 1,818 to 3,863 s each on 16 vCPUs (AMD EPYC, AMD EPYC 9755).", "PBEsol relaxation of the unit cell in our DFT code, with starts or steps proposed by the learned potential PET-MAD, and its Berry phases, 2 runs (12 atoms): 62 to 103 s each on 8 vCPUs (AMD EPYC).", "PBEsol single points in our DFT code, with a search for lower electronic states, 2 runs (216 atoms): 443 to 889 s each on 16 vCPUs (AMD EPYC 9755, Intel Xeon).", "LDA relaxation of the unit cell in our DFT code, with starts or steps proposed by the learned potential PET-MAD, and its Berry phases, 2 runs (12 atoms): 55 to 106 s each on 8 vCPUs (AMD EPYC).", "LDA single points in our DFT code, with a search for lower electronic states, 2 runs (216 atoms): 330 to 1,008 s each on 16 vCPUs (AMD EPYC, AMD EPYC 9755).", "HSE06 relaxation of the unit cell in our DFT code, with starts or steps proposed by the learned potential PET-MAD, 2 runs (12 atoms): 60 to 95 s each on 8 vCPUs (AMD EPYC).", "HSE06 single points in our DFT code, with a search for lower electronic states (216 atoms): 13,578 s on 32 vCPUs (Intel Xeon).", "HSE06 single points in our DFT code, with a search for lower electronic states (216 atoms): 262 s on one H100."]}